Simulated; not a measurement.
{"formula": "Ta3Nb8Pt2", "space_group": "P-1", "property": "orbital make-up of the electronic states", "method": {"name": "r²SCAN, with Löwdin's projections of the states", "program": "our DFT code", "known_error": "In our tests on 61 crystals, our DFT code and VASP agreed within 0.05 eV on a centre and 1 point on a share nine times in ten, but another choice of orbitals often changes a share by 10 to 60% of itself, and typically moves a centre by 0.1 eV, or by 0.3 for an early metal's d and 0.7 for a metal's p."}, "notes": ["Our DFT code projects the states on free atoms' orbitals, made orthogonal by Löwdin's method, and our own script averages over energy, so counts and shares are approximate.", "A shell's centre is the mean energy of the middle 80% of its filled states, over all its element's atoms, and its marks are the means around their 10% and 90% points. Its count includes its share of the bonds, so a formally empty shell has one too.", "Energies are from the Fermi level, and states are counted down to −12 eV, or −17 for Ta 5d and Nb 4d. A shell may have gaps between its marks, so its centre is a mean and needn't be a level. Weight in a distant band can pull a mark far out, and the centre too.", "Densities of states are of both spins, and are converged to about 5%, except beside narrow peaks and in dips. Those at the Fermi level are averaged over about 0.1 eV, so beside a steep edge they take in its tail.", "The rest of the states lies in shells that aren't named, such as most elements' outer s, or in no orbital, as between the atoms. Most metals' empty p shells aren't projected on, so their neighbours' counts and shares take in part of that weight.", "These states are calculated without spin–orbit coupling, which would split Pt 5d and Ta 5d."], "structure": {"cell": {"a": 5.414, "b": 7.089, "c": 7.164, "alpha": 61.78, "beta": 69.56, "gamma": 77.62}, "sites": [["Ta", "1a", 0, 0, 0], ["Ta", "2i", 0.2206, 0.46, 0.6145], ["Nb", "2i", 0.0859, 0.1532, 0.5361], ["Nb", "2i", 0.1563, 0.3036, 0.0781], ["Nb", "2i", 0.3119, 0.6168, 0.1543], ["Nb", "2i", 0.3753, 0.7641, 0.6962], ["Pt", "2i", 0.4608, 0.9185, 0.2419]], "relaxed_in": "r²SCAN", "starting_structure": "a calculated one from the Alexandria database"}, "values": {"filled_shells": {"Ta 5d": {"electrons_per_atom": 3.9, "centre_eV": -2.02, "lower_mark_eV": -4.4, "upper_mark_eV": -0.5}, "Nb 4d": {"electrons_per_atom": 4.3, "centre_eV": -1.98, "lower_mark_eV": -4.3, "upper_mark_eV": -0.5}, "Pt 5d": {"electrons_per_atom": 8.7, "centre_eV": -4.26, "lower_mark_eV": -5.1, "upper_mark_eV": -2.1}}, "states_at_the_fermi_level_per_eV_per_atom": 0.78, "mean_states_per_eV_per_atom_in_ranges_from_the_fermi_level": {"−1.5 to 0 eV": 1.13, "−0.3 to 0 eV": 0.81, "0 to 0.3 eV": 0.78, "0 to 1.5 eV": 0.74}, "shares_at_the_fermi_level_percent": {"Nb 4d": 59, "Ta 5d": 21, "Pt 5d": 8, "the rest": 13}, "states_at_the_fermi_level_per_eV_per_atom_of_its_element": {"Ta 5d": 0.7, "Nb 4d": 0.75, "Pt 5d": 0.38}}, "ground_state": {"method": "r²SCAN", "program": "our DFT code", "energy_above_hull_meV_per_atom": 75, "magnetic_order": "none"}, "notes_on_the_results": {"notes": ["Within 1.5 eV of the Fermi level the density of states, per eV and atom and averaged over about 0.1 eV, is highest (1.33) at −0.85 eV. Within 1.5 eV of the Fermi level it is lowest (0.65) at the upper end of that range."]}, "run_times": {"this_property": ["Our DFT code, r²SCAN single point with density of states (13 atoms, 252 k-points, 1,573-point k-mesh for the density of states): 2.9 min on 16 vCPUs (Intel Xeon)."]}}